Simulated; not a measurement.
{"formula": "Hf6CN5", "space_group": "C2/m", "property": "plasma frequency and Fermi velocity", "method": {"name": "r²SCAN", "program": "The DFT code and BoltzTraP2 26.3.1", "known_error": "In our tests on 28 metals, its plasma frequencies missed the measured ones by 13% in the median and were mostly too high, most of all in the magnets Fe and FeSn, at 1.7 and 2.6 times the measured."}, "notes": ["BoltzTraP2 interpolated the bands from 3312 irreducible k-points. The sums over the Fermi surface are at 300 K, without spin–orbit coupling. The plasma frequency is Drude's, unscreened. All electrons are taken to have one mean free path λ, which isn't calculated. Correlations that make electrons heavier are left out."], "values": {"plasma_frequency_eV": 6.37, "rms_fermi_velocity_1e5_m_per_s": 8.51, "resistivity_times_mean_free_path_1e-16_ohm_m2": 10.9, "lowest_plasma_frequency_eV": 5.77, "highest_plasma_frequency_eV": 6.8, "resistivity_times_mean_free_path_along_best_axis_1e-16_ohm_m2": 9.79, "resistivity_times_mean_free_path_along_worst_axis_1e-16_ohm_m2": 12.6}, "structure": {"cell": {"a": 5.568, "b": 9.648, "c": 5.569, "beta": 109.5}, "sites": [["Hf", "4i", 0.2466, 0, 0.7565], ["Hf", "8j", 0.2462, 0.1638, 0.2484], ["C", "2a", 0, 0, 0], ["N", "2d", 0, 0.5, 0.5], ["N", "4g", 0, 0.3328, 0], ["N", "4h", 0, 0.1662, 0.5]], "relaxed_in": "r²SCAN", "starting_structure": "a calculated one from the Alexandria database"}, "ground_state": {"method": "r²SCAN", "program": "dft", "energy_above_hull_meV_per_atom": 11, "magnetic_order": "none"}, "notes_on_the_results": {"notes": ["The plasma frequency is 6.80 eV at 21° from the normal to the bc plane, 6.50 along b and 5.77 at 21° from c, with a root mean square of 6.37.", "The resistivity times λ is 9.79 × 10⁻¹⁶ Ω m² at 22° from the normal to the bc plane, 10.7 along b and 12.6 at 22° from c, with a harmonic mean of 10.9."]}, "run_times": {"this_property": ["r²SCAN single point with band energies, 8 runs (12 atoms, 288 k-points): from 11 s (bands at 320 k-points) to 47 s (bands at 1,656 k-points) on 16 vCPUs (AMD EPYC), summing to 3.2 min.", "BoltzTraP2, band interpolation and Boltzmann transport, 3 runs (12 atoms, 6 bands): from 12 s (424 irreducible k-points) to 18 s (1,233 irreducible k-points) on 4 vCPUs (AMD EPYC), summing to 44 s.", "BoltzTraP2, band interpolation and Boltzmann transport (12 atoms, 6 bands, 3,312 irreducible k-points): 35 s on 32 vCPUs (Intel Xeon).", "Together these used 74 vCPU-minutes."]}}